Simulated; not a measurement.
{"formula": "Na2SrOsCl8", "space_group": "P2/m", "property": "electric field gradients and quadrupole couplings", "method": {"name": "r²SCAN+rVV10", "program": "dft", "known_error": "These runs use the DFT code's usual PAW data, as the ground state did."}, "notes": ["The gradients are for atoms at rest. Vzz is the tensor's principal value of largest size. A coupling is the size of eQVzz/h, for the isotope's tabulated quadrupole moment Q (Stone, IAEA, INDC(NDS)-0833, 2021). A site's number counts its element's sites in the structure's order.", "Spin–orbit coupling is left out, which can move the gradients at and beside Os. In our tests it moved some heavy elements' by next to nothing, and Bi's in Bi₂Se₃ by over half.", "We haven't compared a gradient at Os with measurement, so the known error doesn't cover it.", "The gradients are those of the magnetic state, whose order, uneven filling of the orbitals or slight distortion can give a site a gradient or an asymmetry that the structure's symmetry forbids. Where it makes a site's atoms differ, the largest is given. An NQR line leaves out the hyperfine field of that order, which would split it.", "The gradient at Os depends on how its open d shell is filled, which spin–orbit coupling, left out here, can change. In our tests on four salts of Fe with nearly degenerate d orbitals, the splittings were mostly 1.6 to 3 times too large.", "The remaining notes are on the crystal's structure and ground state.", "Without a U, the gap in r²SCAN+rVV10 of a compound with moments on an open d shell can be several times too narrow.", "With spin–orbit coupling a gap in r²SCAN+rVV10 is usually too narrow, so it needn't be nearer the real one than the gap without.", "The magnetic orders were compared without spin–orbit coupling, which is strong on Os, and can change which is lowest.", "r²SCAN+rVV10 can choose the wrong magnetic order, or give one to a crystal that really has none."], "caution": "Some of these results are doubtful; see the notes after them.", "values": {"sites": {"Na": {"Vzz_1e21_V_per_m2": 0.44, "asymmetry": 0.07, "isotope": "23Na", "quadrupole_coupling_size_MHz": 1.1, "highest_NQR_line_MHz": 0.551}, "Sr": {"Vzz_1e21_V_per_m2": -9.25, "asymmetry": 0.96, "isotope": "87Sr", "quadrupole_coupling_size_MHz": 68.2, "highest_NQR_line_MHz": 10.5}, "Os": {"Vzz_1e21_V_per_m2": 30.4, "asymmetry": 0.06, "Vzz_axis": "towards a neighbouring Cl", "isotope": "189Os", "quadrupole_coupling_size_MHz": 631, "highest_NQR_line_MHz": 316}, "Cl1": {"Vzz_1e21_V_per_m2": -1.69, "asymmetry": 0.43, "isotope": "35Cl", "quadrupole_coupling_size_MHz": 3.34, "highest_NQR_line_MHz": 1.72}, "Cl2": {"Vzz_1e21_V_per_m2": 18.0, "asymmetry": 0.1, "isotope": "35Cl", "quadrupole_coupling_size_MHz": 35.6, "highest_NQR_line_MHz": 17.8}, "Cl3": {"Vzz_1e21_V_per_m2": 18.3, "asymmetry": 0.06, "isotope": "35Cl", "quadrupole_coupling_size_MHz": 36.1, "highest_NQR_line_MHz": 18.1}}}, "structure": {"cell": {"a": 6.162, "b": 8.193, "c": 6.221, "beta": 90.14}, "sites": [["Na", "2i", 0, 0.2496, 0], ["Sr", "1g", 0.5, 0, 0.5], ["Os", "1h", 0.5, 0.5, 0.5], ["Cl", "2m", 0.2325, 0, 0.855], ["Cl", "2n", 0.2893, 0.5, 0.8066], ["Cl", "4o", 0.2732, 0.2973, 0.3511]], "relaxed_in": "r²SCAN+rVV10", "starting_structure": "a calculated one from the Alexandria database"}, "ground_state": {"method": "r²SCAN+rVV10", "program": "dft", "energy_above_hull_meV_per_atom": 84, "magnetic_order": "antiferromagnetic"}, "notes_on_the_results": {"notes": ["By Löwdin's projections in the DFT code, Os's d orbitals hold 6.35 electrons, and dxy + dx²−y² − (dxz + dyz)/2 − dz² is +0.62, with z along the axis of Vzz. These counts move charge from anions to cations, so they compare only between sites with like neighbours, and to about 0.03 electron. A positive imbalance makes Vzz more positive, but uneven p orbitals, which aren't counted, often outweigh it.", "Where the asymmetry is near 1, Vzz's sign and axis say little.", "The remaining notes are on the crystal's structure and ground state.", "By the formula's charges, its Os has four 5d electrons, and in an octahedron spin–orbit coupling usually leaves such an ion with no moment (J = 0). So the real crystal may well have no moments on Os, and no order of them. In our tests K₂OsBr₆ and Ba₂YIrO₆ kept their moments even with the coupling, though both are really non-magnetic (Warzanowski et al., doi:10.1103/PhysRevB.108.125120, 2023; and Hammerath et al., arXiv:1707.06027, 2017)."]}, "run_times": {"this_property": ["r²SCAN+rVV10 single point with electric field gradients (24 atoms, 75 k-points, spin-polarised): 22 s on 16 vCPUs (Intel Xeon).", "r²SCAN+rVV10 single point (24 atoms, 75 k-points, spin-polarised): 78 s on 16 vCPUs (Intel Xeon).", "Together these used 27 vCPU-minutes."]}}